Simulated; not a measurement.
{"formula": "SrCa2Au6", "space_group": "Immm", "property": "optical response and colour of a metal", "method": {"name": "r²SCAN", "program": "dft", "known_error": "In our tests on 21 metals, its reflectance near 633 nm missed the measured one by 4 percentage points in the median, but by 19 to 28 in copper, TiN and AuAl₂, and in an earlier test by 38 in VN."}, "notes": ["The spectrum is that of independent particles, without local fields or spin–orbit coupling. The free electrons' damping isn't calculated, but taken as 0.1 eV. The transitions between bands are smeared by 0.1 eV, and their lifetimes, which would smooth peaks and dips, are left out.", "A reflectance is a flat surface's at normal incidence, and the colour is that of its mirror reflection in daylight. They and ε are means over polarisations. The film is free-standing and has that mean ε, and the sunlight is AM1.5G. The sphere is far smaller than the wavelength, and a value for a range is a mean over photon energy.", "r²SCAN puts the filled d bands of Au too high, so any transitions from them begin too low, in a true metal by some tenths of an eV.", "The lowest plasmon is taken as the first energy at which ε₁ rises through zero with an ε₂ under 2, or under 5 if that zero is sharp. The strongest peak of energy loss can lie far higher. Over 8 eV ε₁ often grazes zero, so the plasmon can be many eV wide, and another zero could have counted. Its energy hasn't been tested against measurement."], "values": {"unscreened_plasma_energy_of_free_electrons_eV": 4.37, "least_unscreened_plasma_energy_over_polarisations_eV": 3.94, "polarisation_of_plasmon_and_onset": "along c", "lowest_plasmon_eV": 8.93, "interband_onset_eV": null, "reflectance_percent": {"450 nm": 49, "550 nm": 50, "633 nm": 48, "650 nm": 48}, "permittivity_at_633_nm": {"ε1": -0.98, "ε2": 14}, "interband_ε2": {"0.5 eV": 36, "0.75 eV": 20, "1 eV": 13, "1.25 eV": 14, "1.5 eV": 15, "2 eV": 14, "3 eV": 8.3, "5 eV": 5.7}, "plasmonic_quality_−ε1/ε2_at_633_nm": 0.07, "colour_CIELAB": {"L*": 76, "a*": -3, "b*": 1, "C*": 3}, "sunlight_absorbed_by_an_opaque_piece_percent": 46, "daylight_through_a_10_nm_film_percent": 34, "width_of_hyperbolic_range_eV": 0.0, "absorption_of_a_small_sphere_in_water_um2_per_um3": {"400 to 700 nm": 22, "700 to 1350 nm": 9.2}, "mean_interband_ε2_from_800_to_2500_nm": 17}, "structure": {"cell": {"a": 3.809, "b": 7.771, "c": 14.403}, "sites": [["Sr", "2a", 0, 0, 0], ["Ca", "4j", 0.5, 0, 0.3599], ["Au", "4h", 0, 0.1784, 0.5], ["Au", "8l", 0, 0.3102, 0.3215]], "relaxed_in": "r²SCAN", "starting_structure": "a calculated one from the Alexandria database"}, "ground_state": {"method": "r²SCAN", "program": "dft", "energy_above_hull_meV_per_atom": 68, "magnetic_order": "none"}, "notes_on_the_results": {"notes": ["The free electrons' plasma energy is 4.37 eV (3.9 along a, 4.6 along b and 4.6 along c). The plasmon is given for light polarised along c, where the crystal conducts best. That polarisation's ε₁ first rises through zero at 3.95 eV, but with an ε₂ of 5.5 that is too damped to count as a plasmon. The lowest zero that is sharp, or has little loss, is the plasmon at 8.93 eV.", "For light polarised along c, the ε₂ of the transitions between bands is already over 1 at 0.3 eV, the lowest energy that is looked at, so no onset is given. A clear window, in which it stays under 1 just above the plasmon, is looked for only where the plasmon lies under 5 eV.", "At 633 nm, by axis, ε is 2.4 + 12i along a, 2.5 + 11i along b and −7.8 + 20i along c. Depending on the polarisation, it reflects 43% along a, 39% along b and 62% along c, a contrast of 23 points.", "The absorption of a small sphere of it in water has no strong, clear peak between 0.5 and 5 eV, but rises to 76 μm² per μm³ by 5 eV. The sphere's plasmon needs ε₁ near −3.5 and a small ε₂.", "From 1.08 eV to 2.77 eV, ε₁ is negative for one polarisation and positive for another, and that is the widest of several such stretches. But to count as hyperbolic it has to be larger in size than ε₂ in both, and no such range is 0.05 eV wide. Within that stretch it comes nearest at 2.28 eV, where ε is 0.90 + 12i along a, 5.3 + 11i along b and −11 + 13i along c."]}, "run_times": {"this_property": ["r²SCAN single point with independent-particle optics (9 atoms, 288 k-points, 144-point k-mesh for the optics, 148 bands, k·p interpolation between the k-points): 1.7 min on 4 vCPUs (AMD EPYC)."]}}